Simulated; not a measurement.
{"formula": "Rb3BrCl2", "space_group": "Immm", "property": "effective masses", "method": {"name": "r²SCAN+rVV10 without spin–orbit coupling or phonons, as the bare bands' conductivity masses, averaged over each edge's carriers at 300 K", "program": "The DFT code and BoltzTraP2 26.3.1", "known_error": "We have no test on bands as narrow as its holes', whose masses depend strongly on the functional, and whose real carriers often hop as small polarons, while in our tests the electrons' masses of 12 semiconductors were 8% off HSE06's."}, "notes": ["A carrier's mass is the harmonic mean over directions.", "The distance to the next band is the least at one k-point, among the states within 0.1 eV of the edge.", "The remaining notes are on the crystal's structure and ground state.", "The gap of a halide in r²SCAN+rVV10 is typically 25 to 35% too narrow, by our tests."], "values": {"electron_mass_mₑ": 0.42, "electron_density_of_states_mass_mₑ": 0.41, "effective_density_of_conduction_states_at_300_K_per_cm3": 6.6e+18, "conduction_bottom_at": "Γ", "distance_to_the_next_conduction_band_eV": 1.88, "hole_mass_mₑ": 3.9, "hole_masses_by_direction_mₑ": {"along b": 2.5, "along a": 3.0, "along c": 28}, "hole_density_of_states_mass_mₑ": 7.3, "effective_density_of_valence_states_at_300_K_per_cm3": 4.9e+20, "valence_top_at": "Γ", "distance_to_the_next_valence_band_eV": 0.0}, "structure": {"cell": {"a": 4.695, "b": 6.66, "c": 14.104}, "sites": [["Rb", "2a", 0, 0, 0], ["Rb", "4i", 0, 0, 0.3257], ["Br", "2d", 0.5, 0, 0.5], ["Cl", "4j", 0.5, 0, 0.165]], "relaxed_in": "r²SCAN+rVV10", "starting_structure": "a calculated one from the Alexandria database"}, "ground_state": {"method": "r²SCAN+rVV10", "program": "dft", "energy_above_hull_meV_per_atom": 9, "magnetic_order": "none"}, "run_times": {"this_property": ["r²SCAN+rVV10 single point with band energies, 2 runs (6 atoms, 48 k-points): 11 s (bands at 31 k-points) and 12 s (bands at 50 k-points) on 4 vCPUs (AMD EPYC).", "r²SCAN+rVV10 single point with band energies, 4 runs (6 atoms, 48 k-points): from 7 s (bands at 262 k-points) to 9 s (bands at 253 k-points) on 16 vCPUs (AMD EPYC), summing to 30 s.", "BoltzTraP2, band interpolation and Boltzmann transport (6 atoms, 7 bands, 568 irreducible k-points): 22 s on 4 vCPUs (AMD EPYC).", "Together these used 11 vCPU-minutes."]}}